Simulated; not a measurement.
{"formula": "Co2FeAl", "space_group": "P4/mmm", "property": "magnetic moments under pressure", "method": {"name": "r²SCAN, from cells of slightly less and more volume with the shape and atoms relaxed, at 0 K", "program": "dft", "known_error": "In our tests of r²SCAN on three strongly magnetic metals, the net moment's fall with pressure was within 12% of the measured one in two of them, but three times too small in YFe₂, and in 29 crystals whose d ln m/d ln V was 1 or more, another meta-GGA found no magnetic order in half, and typically differed by a factor of two in the rest."}, "notes": ["The remaining notes are on the crystal's structure and ground state.", "r²SCAN puts the magnetic metals Cr, Fe and Co too low in energy beside many of their compounds, so one that has been made can seem unstable, most of all where that element is among its competing phases.", "r²SCAN can give a metal moments that are too large, or that the real one lacks, and can choose the wrong order."], "structure": {"cell": {"a": 3.983, "c": 2.865}, "sites": [["Co", "2e", 0, 0.5, 0.5], ["Fe", "1a", 0, 0, 0], ["Al", "1c", 0.5, 0.5, 0]], "relaxed_in": "r²SCAN", "starting_structure": "a calculated one from the Open Quantum Materials Database"}, "values": {"log_moment_slope_with_log_volume": 0.4, "hydrostatic_bulk_modulus_GPa": 201}, "ground_state": {"method": "r²SCAN", "program": "dft", "energy_above_hull_meV_per_atom": 31, "magnetic_order": "ferromagnetic"}, "notes_on_the_results": {"notes": ["With 2% less and more volume (steps of 0.02 in ln V), and the shape and atoms relaxed, in the same magnetic order, the pressure changes by +4.21 and −3.84 GPa, which is a bulk modulus of 201 GPa. Each 1% of volume changes a by 0.33% and c by 0.34%.", "The integral of the spin density's size, which is 1.55 μB per atom, changes by −0.77% when squeezed and by +0.81% when stretched, so d ln m/d ln V is 0.40. The net moment changes by −0.005 and +0.009 μB per formula unit.", "The remaining notes are on the crystal's structure and ground state.", "The crystal lies 31 meV per atom above another structure of this formula, one from the Materials Project in space group Fm-3m."]}, "run_times": {"this_property": ["r²SCAN relaxation in a fixed cell, 5 runs (4 atoms, 4,608 k-points, spin-polarised, 1 step): 11 to 14 s each on 16 vCPUs (AMD EPYC), summing to 61 s."]}}